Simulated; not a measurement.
{"formula": "Nb14AlSn", "space_group": "P4/mmm", "property": "Mössbauer parameters", "of": {"nucleus": "119Sn"}, "method": {"name": "r²SCAN", "program": "dft", "known_error": "In our tests its isomer shifts missed 27 measured ones by 0.12 mm/s on average, and its splittings were typically a quarter off, and too large for tin(II)."}, "notes": ["The parameters are for atoms at rest. Velocities are for the γ ray of 23.87 keV. The splitting has the sign of eQVzz, for the excited level's tabulated quadrupole moment Q of −132 mb (Stone, IAEA, INDC(NDS)-0833, 2021).", "The isomer shift is against CaSnO₃ or SnO₂, from the density at the nucleus by a straight line that is fitted to the measured shifts of 27 sites. How well it ranks similar crystals hasn't been tested.", "Spin–orbit coupling is left out, which can move the gradients at and beside Sn. In our tests it moved some heavy elements' by next to nothing, and Bi's in Bi₂Se₃ by over half."], "structure": {"cell": {"a": 6.632, "c": 6.597}, "sites": [["Nb", "1a", 0, 0, 0], ["Nb", "1c", 0.5, 0.5, 0], ["Nb", "2e", 0, 0.5, 0.5], ["Nb", "2f", 0, 0.5, 0], ["Nb", "8r", 0.2464, 0.2464, 0.2402], ["Al", "1b", 0, 0, 0.5], ["Sn", "1d", 0.5, 0.5, 0.5]], "relaxed_in": "r²SCAN", "starting_structure": "a calculated one from the Alexandria database"}, "values": {"sites": {"Sn": {"isomer_shift_mm_per_s": 1.42, "quadrupole_splitting_mm_per_s": 0.0, "Vzz_1e21_V_per_m2": -0.048, "asymmetry": 0, "Vzz_axis": "along c"}}}, "ground_state": {"method": "r²SCAN", "program": "dft", "energy_above_hull_meV_per_atom": 55, "magnetic_order": "none"}, "notes_on_the_results": {"notes": ["By Löwdin's projections, Sn's valence shell holds 1.20 s and 2.99 p electrons, of which the p orbital along the axis of Vzz holds 0.99 electrons, and the two across it 1.00 each on average. These counts move charge from anions to cations, so they compare only between sites with like neighbours, and to about 0.03 electron. In our tests an imbalance of under 0.2 electron followed the gradient poorly. In a few test crystals an s electron was worth about +3.6 mm/s of shift, and a p electron −0.4."]}, "run_times": {"this_property": ["r²SCAN single point with electric field gradients (16 atoms, 640 k-points): 9 s on 16 vCPUs (AMD EPYC).", "r²SCAN single point with electric field gradients (16 atoms, 320 k-points): 46 s on 4 vCPUs (Intel Xeon).", "r²SCAN single point (16 atoms, 686 k-points): 14 s on 16 vCPUs (AMD EPYC).", "Together these used 9.2 vCPU-minutes."]}}